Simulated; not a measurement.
{"series": "On amorphous HfO₂ with 6.7 F per nm², MCl₃ hands one Cl to one Hf atom, and leaves with one of the surface's halogen atoms", "what_changes": "the central atom M", "about": "These values are gathered from the members' own records, and the series may have further members that aren't given here. A pair of members is compared in the methods that have both. The methods disagree on it if two put it in opposite orders, each by more than any stated margin, and it's otherwise too close to tell if one is within that margin. Signs are counted likewise. A percentage is null where the mean size is within the margin. Agreement between methods doesn't show that they're right.", "quantities": [{"quantity": "the barrier from the lowest earlier minimum on the surface to the saddle, in eV", "methods_and_checks": ["A model of a step in thermal atomic layer etching. Materials and reagents are varied systematically, so this pair needn't be a known or workable etch. A star marks what is bound to the surface. Each gas is the one written molecule, though some would condense or form dimers, as those of Al and Ga do strongly. Plane-wave PAW DFT on slabs in the DFT code, with no zero-point terms. A learned potential proposed the structures, r²SCAN+rVV10 converged them, and any other method is a single point on those. This sort missed our check against the temperatures at which chlorosilanes begin to exchange Cl for F on fluoride powders, which tests only an order. Over 14 cases, the path's highest point over the free reagent in r²SCAN+rVV10 put 16 of 22 like pairs (73%) in the measured order, where the mark was 75% and chance gives 50%. No other reagent or sort of surface was tested. Si(CH₃)₄, which doesn't react, lay above SiCl₄ on 5 of the 5 fluorides that have both values, where the mark was 5 of 6. No single step's measured barrier was found. RPBE has no dispersion term, so can put a state that dispersion binds, as it does a large adsorbed molecule, far too high. The methods' agreement is therefore also counted without it. A search with twice the effort and another seed led DFT to a highest saddle or a product over 0.1 eV lower in 8 of 28 repeated cases (by up to 1.19 eV), and to another sort of outcome in 3. On bare oxides alone, it found a lower one in 4 of 7. "], "members": [{"member": "Al", "note": "F* + AlCl₃ → Cl* + AlFCl₂. Al goes to a bridging F of the same Hf atom. In r²SCAN+rVV10 this path's own products lie 1.8 eV above the saddle. No path was converged up to one of its minima, so a higher saddle may lie there. The whole face can rebuild to a lower form. Its starting surface lies 0.2 eV above its lowest form. Its own record lists a doubt. In the adsorbed complex, from which the barrier counts, the gas is bonded to Hf73, Hf74 and F77 and not to the reacting site. In r²SCAN+rVV10 0.52 eV of that value is its move from there to the path's start.", "r²SCAN+rVV10": 0.57, "HSE06-D3(BJ)": 0.71, "rev-vdW-DF2": 0.59, "RPBE": 0.57, "ωB97M-V": 0.57}, {"member": "B", "note": "No reliable value was found."}, {"member": "Ga", "note": "F* + GaCl₃ → Cl* + GaFCl₂. Ga goes to a terminal F of the same Hf atom. The Ga–F bond is already made at the path's start, and its forming may have a barrier. In r²SCAN+rVV10 this path's own products lie 1.6 eV above the saddle. No path was converged up to one of its minima, so a higher saddle may lie there. The whole face can rebuild to a lower form. Its starting surface lies 0.2 eV above its lowest form. Its own record lists a doubt. It counts from the gas bound at another site.", "r²SCAN+rVV10": 0.88, "HSE06-D3(BJ)": 1.1, "rev-vdW-DF2": 0.93, "RPBE": 0.62, "ωB97M-V": 0.98}], "agreement": {"margin": 0.03, "all methods but RPBE": {"on_each_member's_sign": {"agree": 2, "disagree": 0}, "on_each_pair's_order": {"agree": 1, "disagree": 0}}, "all methods": {"on_each_member's_sign": {"agree": 2, "disagree": 0}, "on_each_pair's_order": {"agree": 1, "disagree": 0}}, "HSE06-D3(BJ) against r²SCAN+rVV10": {"on_each_member's_sign": {"agree": 2, "disagree": 0}, "on_each_pair's_order": {"agree": 1, "disagree": 0}, "mean_difference": 0.18, "mean_absolute_difference_as_percent_of_the_mean_size": 24.8, "mean_absolute_difference_in_changes_between_members_as_percent_of_their_mean_size": 25.8}, "rev-vdW-DF2 against r²SCAN+rVV10": {"on_each_member's_sign": {"agree": 2, "disagree": 0}, "on_each_pair's_order": {"agree": 1, "disagree": 0}, "mean_difference": 0.035, "mean_absolute_difference_as_percent_of_the_mean_size": 4.8, "mean_absolute_difference_in_changes_between_members_as_percent_of_their_mean_size": 9.7}, "ωB97M-V against r²SCAN+rVV10": {"on_each_member's_sign": {"agree": 2, "disagree": 0}, "on_each_pair's_order": {"agree": 1, "disagree": 0}, "mean_difference": 0.05, "mean_absolute_difference_as_percent_of_the_mean_size": 6.9, "mean_absolute_difference_in_changes_between_members_as_percent_of_their_mean_size": 32.3}, "RPBE against r²SCAN+rVV10": {"on_each_member's_sign": {"agree": 2, "disagree": 0}, "on_each_pair's_order": {"agree": 1, "disagree": 0}, "mean_difference": -0.13, "mean_absolute_difference_as_percent_of_the_mean_size": 17.9, "mean_absolute_difference_in_changes_between_members_as_percent_of_their_mean_size": 83.9}}}, {"quantity": "the largest rise on the whole way from the reactants to the products, any desorption included, in eV", "methods_and_checks": ["A model of a step in thermal atomic layer etching. Materials and reagents are varied systematically, so this pair needn't be a known or workable etch. A star marks what is bound to the surface. Each gas is the one written molecule, though some would condense or form dimers, as those of Al and Ga do strongly. Plane-wave PAW DFT on slabs in the DFT code, with no zero-point terms. A learned potential proposed the structures, r²SCAN+rVV10 converged them, and any other method is a single point on those. This sort missed our check against the temperatures at which chlorosilanes begin to exchange Cl for F on fluoride powders, which tests only an order. Over 14 cases, the path's highest point over the free reagent in r²SCAN+rVV10 put 16 of 22 like pairs (73%) in the measured order, where the mark was 75% and chance gives 50%. No other reagent or sort of surface was tested. Si(CH₃)₄, which doesn't react, lay above SiCl₄ on 5 of the 5 fluorides that have both values, where the mark was 5 of 6. No single step's measured barrier was found. RPBE has no dispersion term, so can put a state that dispersion binds, as it does a large adsorbed molecule, far too high. The methods' agreement is therefore also counted without it. A search with twice the effort and another seed led DFT to a highest saddle or a product over 0.1 eV lower in 8 of 28 repeated cases (by up to 1.19 eV), and to another sort of outcome in 3. On bare oxides alone, it found a lower one in 4 of 7. "], "members": [{"member": "Al", "note": "F* + AlCl₃ → Cl* + AlFCl₂. Al goes to a bridging F of the same Hf atom. In r²SCAN+rVV10 this path's own products lie 1.8 eV above the saddle. No path was converged up to one of its minima, so a higher saddle may lie there. The whole face can rebuild to a lower form. Its starting surface lies 0.2 eV above its lowest form. In r²SCAN+rVV10 it is the leaving molecule's desorption (with any later settling of the surface), after the exchange, from the most strongly bound state that was found, into which no path was calculated. Along the path alone it's 2.36 eV. Its own record lists a doubt.", "r²SCAN+rVV10": 2.65, "HSE06-D3(BJ)": 2.7, "rev-vdW-DF2": 2.18, "RPBE": 1.06, "ωB97M-V": 2.62}, {"member": "B", "note": "F* + BCl₃ → Cl* + BFCl₂. B goes to a terminal F of the same Hf atom. The barrier counts from a state in which one of the gas's ligands is also bonded to another metal atom than the reacting one, and so includes its release from there. No path was converged up to one of its minima, so a higher saddle may lie there. The whole face can rebuild to a lower form. Its starting surface lies 0.2 eV above its lowest form. In r²SCAN+rVV10 it is the leaving molecule's desorption (with any later settling of the surface), after the exchange, from the most strongly bound state that was found, into which no path was calculated. Along the path alone it's 1.18 eV. Its own record lists a doubt.", "r²SCAN+rVV10": 1.66, "HSE06-D3(BJ)": 1.69, "rev-vdW-DF2": 1.29, "RPBE": 0.32, "ωB97M-V": 1.67}, {"member": "Ga", "note": "F* + GaCl₃ → Cl* + GaFCl₂. Ga goes to a terminal F of the same Hf atom. The Ga–F bond is already made at the path's start, and its forming may have a barrier. In r²SCAN+rVV10 this path's own products lie 1.6 eV above the saddle. No path was converged up to one of its minima, so a higher saddle may lie there. The whole face can rebuild to a lower form. Its starting surface lies 0.2 eV above its lowest form. Its own record lists a doubt. It counts from the gas bound at another site.", "r²SCAN+rVV10": 2.44, "HSE06-D3(BJ)": 2.51, "rev-vdW-DF2": 2.02, "RPBE": 0.7, "ωB97M-V": 2.49}], "agreement": {"margin": 0.03, "all methods but RPBE": {"on_each_member's_sign": {"agree": 3, "disagree": 0}, "on_each_pair's_order": {"agree": 3, "disagree": 0}}, "all methods": {"on_each_member's_sign": {"agree": 3, "disagree": 0}, "on_each_pair's_order": {"agree": 3, "disagree": 0}}, "HSE06-D3(BJ) against r²SCAN+rVV10": {"on_each_member's_sign": {"agree": 3, "disagree": 0}, "on_each_pair's_order": {"agree": 3, "disagree": 0}, "mean_difference": 0.05, "mean_absolute_difference_as_percent_of_the_mean_size": 2.2, "mean_absolute_difference_in_changes_between_members_as_percent_of_their_mean_size": 4.0}, "rev-vdW-DF2 against r²SCAN+rVV10": {"on_each_member's_sign": {"agree": 3, "disagree": 0}, "on_each_pair's_order": {"agree": 3, "disagree": 0}, "mean_difference": -0.42, "mean_absolute_difference_as_percent_of_the_mean_size": 18.7, "mean_absolute_difference_in_changes_between_members_as_percent_of_their_mean_size": 10.1}, "ωB97M-V against r²SCAN+rVV10": {"on_each_member's_sign": {"agree": 3, "disagree": 0}, "on_each_pair's_order": {"agree": 3, "disagree": 0}, "mean_difference": 0.01, "mean_absolute_difference_as_percent_of_the_mean_size": 1.3, "mean_absolute_difference_in_changes_between_members_as_percent_of_their_mean_size": 8.1}, "RPBE against r²SCAN+rVV10": {"on_each_member's_sign": {"agree": 3, "disagree": 0}, "on_each_pair's_order": {"agree": 3, "disagree": 0}, "mean_difference": -1.56, "mean_absolute_difference_as_percent_of_the_mean_size": 69.2, "mean_absolute_difference_in_changes_between_members_as_percent_of_their_mean_size": 40.4}}}, {"quantity": "the saddle's energy from the gas, in eV", "methods_and_checks": ["A model of a step in thermal atomic layer etching. Materials and reagents are varied systematically, so this pair needn't be a known or workable etch. A star marks what is bound to the surface. Each gas is the one written molecule, though some would condense or form dimers, as those of Al and Ga do strongly. Plane-wave PAW DFT on slabs in the DFT code, with no zero-point terms. A learned potential proposed the structures, r²SCAN+rVV10 converged them, and any other method is a single point on those. This sort missed our check against the temperatures at which chlorosilanes begin to exchange Cl for F on fluoride powders, which tests only an order. Over 14 cases, the path's highest point over the free reagent in r²SCAN+rVV10 put 16 of 22 like pairs (73%) in the measured order, where the mark was 75% and chance gives 50%. No other reagent or sort of surface was tested. Si(CH₃)₄, which doesn't react, lay above SiCl₄ on 5 of the 5 fluorides that have both values, where the mark was 5 of 6. No single step's measured barrier was found. RPBE has no dispersion term, so can put a state that dispersion binds, as it does a large adsorbed molecule, far too high. The methods' agreement is therefore also counted without it. A search with twice the effort and another seed led DFT to a highest saddle or a product over 0.1 eV lower in 8 of 28 repeated cases (by up to 1.19 eV), and to another sort of outcome in 3. On bare oxides alone, it found a lower one in 4 of 7. "], "members": [{"member": "Al", "note": "F* + AlCl₃ → Cl* + AlFCl₂. Al goes to a bridging F of the same Hf atom. In r²SCAN+rVV10 this path's own products lie 1.8 eV above the saddle. No path was converged up to one of its minima, so a higher saddle may lie there. The whole face can rebuild to a lower form. Its starting surface lies 0.2 eV above its lowest form. Its own record lists a doubt.", "r²SCAN+rVV10": -1.77, "HSE06-D3(BJ)": -1.69, "rev-vdW-DF2": -1.37, "RPBE": -0.33, "ωB97M-V": -1.73}, {"member": "B", "note": "F* + BCl₃ → Cl* + BFCl₂. B goes to a terminal F of the same Hf atom. The barrier counts from a state in which one of the gas's ligands is also bonded to another metal atom than the reacting one, and so includes its release from there. No path was converged up to one of its minima, so a higher saddle may lie there. The whole face can rebuild to a lower form. Its starting surface lies 0.2 eV above its lowest form. Its own record lists a doubt. ", "r²SCAN+rVV10": -0.33, "HSE06-D3(BJ)": -0.29, "rev-vdW-DF2": -0.19, "RPBE": 0.32, "ωB97M-V": -0.34}, {"member": "Ga", "note": "F* + GaCl₃ → Cl* + GaFCl₂. Ga goes to a terminal F of the same Hf atom. The Ga–F bond is already made at the path's start, and its forming may have a barrier. In r²SCAN+rVV10 this path's own products lie 1.6 eV above the saddle. No path was converged up to one of its minima, so a higher saddle may lie there. The whole face can rebuild to a lower form. Its starting surface lies 0.2 eV above its lowest form. Its own record lists a doubt.", "r²SCAN+rVV10": -0.97, "HSE06-D3(BJ)": -0.84, "rev-vdW-DF2": -0.49, "RPBE": 0.55, "ωB97M-V": -0.92}], "agreement": {"margin": 0.03, "all methods but RPBE": {"on_each_member's_sign": {"agree": 3, "disagree": 0}, "on_each_pair's_order": {"agree": 3, "disagree": 0}}, "all methods": {"on_each_member's_sign": {"agree": 1, "disagree": 2}, "on_each_pair's_order": {"agree": 2, "disagree": 1}}, "HSE06-D3(BJ) against r²SCAN+rVV10": {"on_each_member's_sign": {"agree": 3, "disagree": 0}, "on_each_pair's_order": {"agree": 3, "disagree": 0}, "mean_difference": 0.0833, "mean_absolute_difference_as_percent_of_the_mean_size": 8.1, "mean_absolute_difference_in_changes_between_members_as_percent_of_their_mean_size": 6.2}, "rev-vdW-DF2 against r²SCAN+rVV10": {"on_each_member's_sign": {"agree": 3, "disagree": 0}, "on_each_pair's_order": {"agree": 3, "disagree": 0}, "mean_difference": 0.34, "mean_absolute_difference_as_percent_of_the_mean_size": 33.2, "mean_absolute_difference_in_changes_between_members_as_percent_of_their_mean_size": 23.6}, "ωB97M-V against r²SCAN+rVV10": {"on_each_member's_sign": {"agree": 3, "disagree": 0}, "on_each_pair's_order": {"agree": 3, "disagree": 0}, "mean_difference": 0.0267, "mean_absolute_difference_as_percent_of_the_mean_size": 3.3, "mean_absolute_difference_in_changes_between_members_as_percent_of_their_mean_size": 4.2}, "RPBE against r²SCAN+rVV10": {"on_each_member's_sign": {"agree": 1, "disagree": 2}, "on_each_pair's_order": {"agree": 2, "disagree": 1}, "mean_difference": 1.2, "mean_absolute_difference_as_percent_of_the_mean_size": 117.6, "mean_absolute_difference_in_changes_between_members_as_percent_of_their_mean_size": 60.4}}}, {"quantity": "the adsorption energy, in eV", "methods_and_checks": ["A model of a step in thermal atomic layer etching. Materials and reagents are varied systematically, so this pair needn't be a known or workable etch. A star marks what is bound to the surface. Each gas is the one written molecule, though some would condense or form dimers, as those of Al and Ga do strongly. Plane-wave PAW DFT on slabs in the DFT code, with no zero-point terms. A learned potential proposed the structures, r²SCAN+rVV10 converged them, and any other method is a single point on those. This sort missed our check against the temperatures at which chlorosilanes begin to exchange Cl for F on fluoride powders, which tests only an order. Over 14 cases, the path's highest point over the free reagent in r²SCAN+rVV10 put 16 of 22 like pairs (73%) in the measured order, where the mark was 75% and chance gives 50%. No other reagent or sort of surface was tested. Si(CH₃)₄, which doesn't react, lay above SiCl₄ on 5 of the 5 fluorides that have both values, where the mark was 5 of 6. No single step's measured barrier was found. RPBE has no dispersion term, so can put a state that dispersion binds, as it does a large adsorbed molecule, far too high. The methods' agreement is therefore also counted without it. A search with twice the effort and another seed led DFT to a highest saddle or a product over 0.1 eV lower in 8 of 28 repeated cases (by up to 1.19 eV), and to another sort of outcome in 3. On bare oxides alone, it found a lower one in 4 of 7. "], "members": [{"member": "Al", "note": "F* + AlCl₃ → Cl* + AlFCl₂. The gas is bound as an adduct, by its Al to the surface's F. The whole face can rebuild to a lower form. Its starting surface lies 0.2 eV above its lowest form. Its own record lists a doubt.", "r²SCAN+rVV10": -2.34, "HSE06-D3(BJ)": -2.4, "rev-vdW-DF2": -1.95, "RPBE": -0.89, "ωB97M-V": -2.29}, {"member": "B", "note": "F* + BCl₃ → Cl* + BFCl₂. The gas is bound as an adduct, by its B to the surface's O. The whole face can rebuild to a lower form. Its starting surface lies 0.2 eV above its lowest form. Its own record lists a doubt.", "r²SCAN+rVV10": -1.51, "HSE06-D3(BJ)": -1.65, "rev-vdW-DF2": -1.17, "RPBE": 0.13, "ωB97M-V": -1.55}, {"member": "Ga", "note": "F* + GaCl₃ → Cl* + GaFCl₂. The gas is bound as an adduct, by its Ga to the surface's O. The whole face can rebuild to a lower form. Its starting surface lies 0.2 eV above its lowest form. Its own record lists a doubt.", "r²SCAN+rVV10": -1.85, "HSE06-D3(BJ)": -1.95, "rev-vdW-DF2": -1.42, "RPBE": -0.07, "ωB97M-V": -1.9}], "agreement": {"margin": 0.03, "all methods but RPBE": {"on_each_member's_sign": {"agree": 3, "disagree": 0}, "on_each_pair's_order": {"agree": 3, "disagree": 0}}, "all methods": {"on_each_member's_sign": {"agree": 2, "disagree": 1}, "on_each_pair's_order": {"agree": 3, "disagree": 0}}, "HSE06-D3(BJ) against r²SCAN+rVV10": {"on_each_member's_sign": {"agree": 3, "disagree": 0}, "on_each_pair's_order": {"agree": 3, "disagree": 0}, "mean_difference": -0.1, "mean_absolute_difference_as_percent_of_the_mean_size": 5.3, "mean_absolute_difference_in_changes_between_members_as_percent_of_their_mean_size": 9.6}, "rev-vdW-DF2 against r²SCAN+rVV10": {"on_each_member's_sign": {"agree": 3, "disagree": 0}, "on_each_pair's_order": {"agree": 3, "disagree": 0}, "mean_difference": 0.387, "mean_absolute_difference_as_percent_of_the_mean_size": 20.4, "mean_absolute_difference_in_changes_between_members_as_percent_of_their_mean_size": 10.8}, "ωB97M-V against r²SCAN+rVV10": {"on_each_member's_sign": {"agree": 3, "disagree": 0}, "on_each_pair's_order": {"agree": 3, "disagree": 0}, "mean_difference": -0.0133, "mean_absolute_difference_as_percent_of_the_mean_size": 2.5, "mean_absolute_difference_in_changes_between_members_as_percent_of_their_mean_size": 12.0}, "RPBE against r²SCAN+rVV10": {"on_each_member's_sign": {"agree": 2, "disagree": 1}, "on_each_pair's_order": {"agree": 3, "disagree": 0}, "mean_difference": 1.62, "mean_absolute_difference_as_percent_of_the_mean_size": 85.4, "mean_absolute_difference_in_changes_between_members_as_percent_of_their_mean_size": 39.8}}}, {"quantity": "the reaction energy, in eV", "methods_and_checks": ["A model of a step in thermal atomic layer etching. Materials and reagents are varied systematically, so this pair needn't be a known or workable etch. A star marks what is bound to the surface. Each gas is the one written molecule, though some would condense or form dimers, as those of Al and Ga do strongly. Plane-wave PAW DFT on slabs in the DFT code, with no zero-point terms. A learned potential proposed the structures, r²SCAN+rVV10 converged them, and any other method is a single point on those. This sort missed our check against the temperatures at which chlorosilanes begin to exchange Cl for F on fluoride powders, which tests only an order. Over 14 cases, the path's highest point over the free reagent in r²SCAN+rVV10 put 16 of 22 like pairs (73%) in the measured order, where the mark was 75% and chance gives 50%. No other reagent or sort of surface was tested. Si(CH₃)₄, which doesn't react, lay above SiCl₄ on 5 of the 5 fluorides that have both values, where the mark was 5 of 6. No single step's measured barrier was found. RPBE has no dispersion term, so can put a state that dispersion binds, as it does a large adsorbed molecule, far too high. The methods' agreement is therefore also counted without it. A search with twice the effort and another seed led DFT to a highest saddle or a product over 0.1 eV lower in 8 of 28 repeated cases (by up to 1.19 eV), and to another sort of outcome in 3. On bare oxides alone, it found a lower one in 4 of 7. "], "members": [{"member": "Al", "note": "F* + AlCl₃ → Cl* + AlFCl₂. The whole face can rebuild to a lower form. The surfaces before and after are each in the lowest form that was found with the ligand on that atom, and not the path's own. Any moves count from a rebuilt surface, 0.21 eV below the prepared one in r²SCAN+rVV10, in which the Hf atom has 5 F and 1 O as neighbours. An O and an F beside that atom have traded sites. Its own record lists a doubt.", "r²SCAN+rVV10": -0.03, "rev-vdW-DF2": -0.07, "RPBE": 0.05, "HSE06-D3(BJ)": -0.12, "ωB97M-V": -0.04}, {"member": "B", "note": "F* + BCl₃ → Cl* + BFCl₂. The whole face can rebuild to a lower form. The surfaces before and after are each in the lowest form that was found with the ligand on that atom, and not the path's own. Any moves count from a rebuilt surface, 0.21 eV below the prepared one in r²SCAN+rVV10, in which the Hf atom has 5 F and 1 O as neighbours. An O and an F beside that atom have traded sites. Its own record lists a doubt.", "r²SCAN+rVV10": -0.41, "rev-vdW-DF2": -0.37, "RPBE": -0.27, "HSE06-D3(BJ)": -0.51, "ωB97M-V": -0.43}, {"member": "Ga", "note": "F* + GaCl₃ → Cl* + GaFCl₂. The whole face can rebuild to a lower form. The surfaces before and after are each in the lowest form that was found with the ligand on that atom, and not the path's own. Any moves count from a rebuilt surface, 0.21 eV below the prepared one in r²SCAN+rVV10, in which the Hf atom has 5 F and 1 O as neighbours. An O and an F beside that atom have traded sites. Its own record lists a doubt.", "r²SCAN+rVV10": 0.55, "rev-vdW-DF2": 0.52, "RPBE": 0.6, "HSE06-D3(BJ)": 0.46, "ωB97M-V": 0.55}], "agreement": {"margin": 0.03, "all methods but RPBE": {"on_each_member's_sign": {"agree": 2, "disagree": 0, "too_close_to_tell": 1}, "on_each_pair's_order": {"agree": 3, "disagree": 0}}, "all methods": {"on_each_member's_sign": {"agree": 2, "disagree": 1}, "on_each_pair's_order": {"agree": 3, "disagree": 0}}, "rev-vdW-DF2 against r²SCAN+rVV10": {"on_each_member's_sign": {"agree": 2, "disagree": 0, "too_close_to_tell": 1}, "on_each_pair's_order": {"agree": 3, "disagree": 0}, "mean_difference": -0.01, "mean_absolute_difference_as_percent_of_the_mean_size": 11.1, "mean_absolute_difference_in_changes_between_members_as_percent_of_their_mean_size": 8.3}, "HSE06-D3(BJ) against r²SCAN+rVV10": {"on_each_member's_sign": {"agree": 2, "disagree": 0, "too_close_to_tell": 1}, "on_each_pair's_order": {"agree": 3, "disagree": 0}, "mean_difference": -0.0933, "mean_absolute_difference_as_percent_of_the_mean_size": 28.3, "mean_absolute_difference_in_changes_between_members_as_percent_of_their_mean_size": 1.0}, "ωB97M-V against r²SCAN+rVV10": {"on_each_member's_sign": {"agree": 2, "disagree": 0, "too_close_to_tell": 1}, "on_each_pair's_order": {"agree": 3, "disagree": 0}, "mean_difference": -0.01, "mean_absolute_difference_as_percent_of_the_mean_size": 3.0, "mean_absolute_difference_in_changes_between_members_as_percent_of_their_mean_size": 2.1}, "RPBE against r²SCAN+rVV10": {"on_each_member's_sign": {"agree": 2, "disagree": 0, "too_close_to_tell": 1}, "on_each_pair's_order": {"agree": 3, "disagree": 0}, "mean_difference": 0.09, "mean_absolute_difference_as_percent_of_the_mean_size": 27.3, "mean_absolute_difference_in_changes_between_members_as_percent_of_their_mean_size": 9.4}}}]}